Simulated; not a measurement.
{"formula": "V2RuGa", "space_group": "F-43m", "property": "Bader charges", "method": {"name": "r²SCAN, with Bader's analysis of the density", "program": "our DFT code", "known_error": "In our tests on over 100 crystals, our DFT code's and VASP's mean charges of an element differed by 0.01 e in the median, and by about 0.3 e at most, in perchlorates, where our DFT code's match a calculation with all the electrons."}, "notes": ["Sites are numbered by element in the order of the structure's list, and are given only where an element's atoms differ by 0.05 e or more.", "A Bader charge is not an oxidation state: in a salt it's usually smaller, and in an alloy it also counts how the atoms share the space.", "Our own script averages the atoms' charges, and gives any maximum of the density on a bond between two like atoms of a non-metal or metalloid to those atoms.", "Electrons between the atoms, as in an electride, count as an atom's unless the density has a maximum there.", "The remaining notes are on the crystal's structure and ground state.", "r²SCAN can give a metal moments that are too large, or that the real one lacks, and can choose the wrong order.", "r²SCAN's large moments on V made several metals' volumes over 5% too large in our tests."], "values": {"mean_charges_e": {"V": 0.77, "Ru": -1.35, "Ga": -0.2}, "charges_of_unlike_sites_e": {"V1": 0.72, "V2": 0.82}, "mean_basin_volumes_Å3": {"V": 10.9, "Ru": 19.3, "Ga": 13.7}}, "structure": {"cell": {"a": 6.029}, "sites": [["V", "4a", 0, 0, 0], ["V", "4c", 0.25, 0.25, 0.25], ["Ru", "4b", 0.5, 0.5, 0.5], ["Ga", "4d", 0.75, 0.75, 0.75]], "relaxed_in": "r²SCAN", "starting_structure": "a calculated one from the Open Quantum Materials Database"}, "ground_state": {"method": "r²SCAN", "program": "our DFT code", "energy_above_hull_meV_per_atom": 13, "magnetic_order": "ferromagnetic"}, "run_times": {"this_property": ["Our DFT code, r²SCAN single point with Bader charges (4 atoms, 16×16×16 k-mesh, spin-polarised): 75 s on 4 vCPUs (Intel Xeon)."]}}